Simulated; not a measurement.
{"property": "capture of carriers at a defect's level", "host": "α-Al₂O₃", "formula": "Al2O3", "space_group": "R-3c", "defect": "Br on a site of O", "symbol": "Br_O", "level": "(+5/+4)", "series": ["Capture at the levels of Br_O in α-Al₂O₃", "Capture at the (+5/+4) level of Br_O in α-Al₂O₃, alone and with a neighbouring defect", "Capture at the (+5/+4) level of defects on a site of O in α-Al₂O₃", "Capture at the (+5/+4) level of Br on an anion's site, in several hosts"], "method": "Every value is calculated by DFT, and not measured, in our plane-wave PAW DFT code. Each is under its method's name: the screened hybrid HSE06; DD-r²SCAN, which is r²SCAN with a share of 1/ε∞ = 0.322 of unscreened exact exchange; the middle-range hybrid HISS; or plain r²SCAN, whose gap is too narrow. The cell has 190 sites, on r²SCAN's lattice, with one mean-value k-point and smooth cutoffs centred on 510 eV (HSE06 and HISS) and 540 eV (DD-r²SCAN and r²SCAN). Each charge's start came from a search of many sites, shapes and spins in r²SCAN and HSE06. HSE06 relaxed those starts. To find two states that a downhill path joins, one charge's structure is then given the other charge and relaxed. Each method relaxed both states at those spins, and followed each along the line through the minima, with closed shells kept unpolarised. Lower electronic states were searched for at both minima's structures, and not at the other points. The points take a looser SCF tolerance than the default, which moved a test's energy by under 0.2 meV. Where the carrier leaves its orbital on the defect, the difference of the two curves is extended as a straight line. Levels have Kumagai and Oba's correction (Phys. Rev. B 89, 195205), and count from that method's own band edges. The ions beyond the cell are added, as a second vibration that a point charge displaces, to the relaxation energies, Huang–Rhys factors, light, barriers and cross-sections. Cross-sections follow Alkauskas, Yan and Van de Walle (Phys. Rev. B 90, 075202), on each method's anharmonic curves. All take HSE06's electron–phonon coupling with the bands within 26 meV of the edge, uncorrected for the cell's charge, and a point charge's Sommerfeld factor at HSE06's harmonic mean mass. That analysis is by our own code. There is no spin–orbit coupling, dispersion term, vibrational entropy or narrowing of the gap by vibrations.", "lab_check": {"result": "This kind missed most of the marks that were set before it was compared with measurements. Only its levels passed. The figures are HSE06's, mostly for Si, Ge and GaN, and no gate oxide or silicon nitride was checked.", "levels": "Passed in HSE06 and DD-r²SCAN, and missed in the other two. 55 of 57 were found, and missed by 0.13 eV on average (10% of the gap), and by up to 0.67. DD-r²SCAN's missed by 0.13, HISS's by 0.18 and r²SCAN's by 0.28. Differences within a host missed by 0.14 eV, which is 90% of their mean size, though those over 0.2 eV had the right sign in 93% of pairs. The only three in oxides (Ga₂O₃ and ZnO) were all about 0.4 eV too shallow (34 to 71% of their depth). HSE06's gaps of GaN and AlN are 8% too narrow, and the other hybrids' 5 to 16% too wide. Oxides' gaps may be further off.", "relaxation_energies": "Missed. 20 were too large by 0.17 eV on average (53% of the measured mean), as an offset and not a factor, and the other hybrids' were larger still. In GaN about 0.07 eV of that comes from how the measured ones are defined. Changes within a host were good to 28%, and those over 0.1 eV had the right sign in 96% of pairs. Ten phonon energies were 37% too low, largely as they leave out the ions beyond the cell.", "light": "Missed. All 16 energies were too low, by 0.45 eV on average (17%; DD-r²SCAN's missed by 12% and HISS's by 11%) and by up to 1.3 in ZnO, though changes over 0.2 eV within a host all had the right sign. Ten widths in GaN were within 11% on average, but their order was unreliable.", "cross_sections": "Missed badly. 30 of 44 got a value. The 16 that release under three times their relaxation energy were off by a median factor of 10, and by up to 10⁵. The other 14 were off by a median factor of about 6,000, and by up to 10¹⁰ or more, nearly all too low, as were all 7 at attractive centres.", "barriers": "Missed. The cross-sections' own had a value for only 11, which missed by 0.02 eV on average, or as much as their size. Of the 16 classical barriers on the curves, 8 were under 0.1 eV, and the rest were 0.12 to 2.3 eV. So a high barrier or a small cross-section here doesn't show that the real capture is slow."}, "known_error": "A random sample, of 69 levels of 25 defects, was repeated in HSE06 in a cell about twice as large, at one k-point. In gaps over 2 eV the levels moved by 0.3% of the gap on average, the relaxation energies by 1.5% of their mean and the barriers by 5% of theirs. In narrower gaps those were 1.3%, 7% and 27%, the last mostly in a few cases. Cross-sections typically moved under twofold, but at worst by over 10⁵ (in Ge). By the later, fuller set of those repeats, about one in nine distances between the minima, and one in seven Huang–Rhys factors, moved by 10% or more. Searching 26 crossings in all coordinates changed their barriers by about 20% of their mean, and lowered 5 by over 0.1 eV. In a small cell, VASP's HSE06 repeated 172 sums of the two relaxation energies to 0.3% of their mean in the wider gaps, and to 0.5% in the narrower. In one more it ended in another electronic state, and was 55% higher. A barrier that rests on an extended curve is rough. Searching 47 defects again, with three times the random moves, found a state that was over 0.1 eV lower at 5 of their 154 stable charges (3%), all in oxides.", "definitions": "Q is the mass-weighted distance along the straight line from the higher charge's minimum (x = 0) to the lower's (x = 1). A charge's relaxation energy is its energy at the other's structure above its own minimum. Its phonon energy is from the cell's curvature along Q about that minimum, and its Huang–Rhys factor counts the phonons in its relaxation. A barrier on the curves is the least classical energy at which the two states meet, with the carrier at its band's edge. Tunnelling or a crossing off the line can make a real activation energy far lower, and a repulsive centre's field adds to it. Marcus's is (released − λ)²/4λ, for the mean relaxation energy λ, where the two are within twofold. A capture is inverted if it releases more than the final charge's relaxation energy. Light's energies are vertical ones, between the level and that band's edge. They're given where they lie in the gap and both charges keep the carrier on the defect, and don't show that it glows. A width is at half height, for a Gaussian. It takes one vibration along the line for all those in the cell, and so is narrower than they would give wherever soft and stiff ones both take part. A cross-section is for direct capture by many phonons alone, into one final structure, and is the coefficient over √(3kT/m), with the density-of-states mass. It leaves out capture through excited or hydrogen-like states, other vibrations, Auger capture and light, so a real one can be far larger. The carrier is taken to be in its band, though many oxides trap holes by themselves. A host's atom between the sites, with an empty site beside it, has sometimes just swung aside by about 1 Å, with its bonds whole. A small v is a vacancy.", "notes_with_values_in_HSE06_unless_they_name_another_method": ["Some of these results are doubtful; see the notes after them."], "band_gap_eV": {"HSE06": 8.11, "DD-r²SCAN": 10.15, "HISS": 9.45, "r²SCAN": 7.15}, "level_above_valence_band_eV": {"HSE06": 1.19, "DD-r²SCAN": 2.06, "HISS": 1.79, "r²SCAN": 0.27}, "distance_between_the_minima_u½Å": {"HSE06": 3.25, "DD-r²SCAN": 3.06, "HISS": 3.03, "r²SCAN": 3.4}, "longest_move_of_an_atom_Å": {"HSE06": 0.31, "DD-r²SCAN": 0.29, "HISS": 0.28, "r²SCAN": 0.33}, "part_of_each_relaxation_energy_from_ions_beyond_the_cell_eV": 0.39, "states": [{"charge": 5, "net_spin_μB": 0, "structure_in_HSE06": "One Al lies between the sites, with 6 O at 1.82 to 2.02 Å and 1 Br at 2.65 Å. One Al lies between the sites, with 6 O at 1.80 to 2.06 Å. One Br lies between the sites, with 2 O at 1.70 to 1.71 Å and 1 Al at 2.65 Å. A 4-fold site of O is empty, 3.22 Å from the Al, 3.19 Å from the Al and 1.31 Å from the Br. A 6-fold site of Al is empty, 1.55 Å from the Al, 4.16 Å from the Al and 1.11 Å from the Br. A 6-fold site of Al is empty, 4.20 Å from the Al, 1.51 Å from the Al and 1.56 Å from the Br.", "relaxation_energy_eV": {"HSE06": 2.16, "DD-r²SCAN": 2.57, "HISS": 2.58, "r²SCAN": 1.72}, "phonon_energy_meV": {"HSE06": 47, "DD-r²SCAN": 60, "HISS": 59, "r²SCAN": 41}, "Huang_Rhys_factor": {"HSE06": 41.0, "DD-r²SCAN": 40.0, "HISS": 40.0, "r²SCAN": 36.0}}, {"charge": 4, "net_spin_μB": 1, "structure_in_HSE06": "One Al lies between the sites, with 6 O at 1.80 to 2.08 Å and 1 Br at 2.78 Å. One Al lies between the sites, with 6 O at 1.79 to 2.10 Å. One Br lies between the sites, with 2 O at 1.75 to 2.12 Å and 3 Al at 2.67 to 2.89 Å. A 4-fold site of O is empty, 3.17 Å from the Al, 3.15 Å from the Al and 1.05 Å from the Br. A 6-fold site of Al is empty, 1.49 Å from the Al, 4.12 Å from the Al and 1.33 Å from the Br. A 6-fold site of Al is empty, 4.14 Å from the Al, 1.47 Å from the Al and 1.46 Å from the Br.", "relaxation_energy_eV": {"HSE06": 2.22, "DD-r²SCAN": 2.35, "HISS": 2.36, "r²SCAN": 2.09}, "phonon_energy_meV": {"HSE06": 35, "DD-r²SCAN": 37, "HISS": 38, "r²SCAN": 32}, "Huang_Rhys_factor": {"HSE06": 56.0, "DD-r²SCAN": 57.0, "HISS": 56.0, "r²SCAN": 56.0}}], "electron_capture": {"reaction": "Br_O(+5) + e⁻ → Br_O(+4)", "centre": "attractive", "energy_released_eV": {"HSE06": 6.92, "DD-r²SCAN": 8.08, "HISS": 7.65, "r²SCAN": 6.88}, "barrier_rests_on_an_extended_curve_in": "HSE06, DD-r²SCAN, HISS and r²SCAN", "barrier_on_the_curves_eV": {"HSE06": "over 2.5", "DD-r²SCAN": "over 2.5", "HISS": "over 2.5", "r²SCAN": "over 2.5"}, "Marcus's_barrier_eV": {"HSE06": "over 2.5", "DD-r²SCAN": "over 2.5", "HISS": "over 2.5", "r²SCAN": "over 2.5"}, "emitted_light_eV": {"HSE06": 4.71, "DD-r²SCAN": 5.73, "HISS": 5.29, "r²SCAN": 4.8}, "its_width_at_0_K_eV": {"HSE06": 0.71, "DD-r²SCAN": 0.72, "HISS": 0.72, "r²SCAN": 0.7}, "doubts_on_the_cross_section": "In HSE06 the capture releases over three times its relaxation energy, where one vibration gives far too little, and other routes usually take over. An attractive centre often captures much faster through its hydrogen-like states.", "direct_multiphonon_cross_section_at_300_K_cm²": {"HSE06": "under 1e-24", "DD-r²SCAN": "under 1e-24", "HISS": "under 1e-24", "r²SCAN": "under 1e-24"}, "in_HSE06": {"coupling_eV_per_u½Å": 0.028, "coupling_taken_at": "Br_O(+4)", "Sommerfeld_factor_at_300_K": 50.0}}, "hole_capture": {"reaction": "Br_O(+4) + h⁺ → Br_O(+5)", "centre": "repulsive", "energy_released_eV": {"HSE06": 1.19, "DD-r²SCAN": 2.06, "HISS": 1.79, "r²SCAN": 0.27}, "barrier_on_the_curves_eV": {"DD-r²SCAN": 0.03, "HISS": 0.07}, "Marcus's_barrier_eV": {"HSE06": 0.11, "DD-r²SCAN": 0.02, "HISS": 0.05, "r²SCAN": 0.35}, "absorbed_light_that_frees_the_carrier_eV": {"HSE06": 3.41, "DD-r²SCAN": 4.42, "HISS": 4.15, "r²SCAN": 2.35}, "doubts_on_the_cross_section": "A point charge overstates the repulsion of so heavy or weakly screened a carrier.", "direct_multiphonon_cross_section_at_300_K_cm²": {"HSE06": "under 1e-24", "DD-r²SCAN": 2.1e-24, "HISS": "under 1e-24", "r²SCAN": "under 1e-24"}, "in_HSE06": {"coupling_eV_per_u½Å": 0.022, "coupling_taken_at": "Br_O(+5)", "Sommerfeld_factor_at_300_K": 6.4e-10}}, "agreement_between_methods": {"the_level_lies": {"in the gap's lower half": "HSE06, DD-r²SCAN, HISS and r²SCAN"}, "the_lower_barrier_on_the_curves_is": {"the hole's": "HSE06, DD-r²SCAN, HISS and r²SCAN"}, "the_electron's_capture_is": {"inverted": "HSE06, DD-r²SCAN, HISS and r²SCAN"}, "the_hole's_capture_is": {"not inverted": "HSE06, DD-r²SCAN, HISS and r²SCAN"}, "range_of_λ_among_the_hybrids_as_percent_of_its_mean": 12}, "atoms_in_HSE06": {"orbital_that_takes_the_carrier": "By Löwdin's projections at x = 0.5 and one k-point, which can make like atoms differ, it has 37% on Br1 (mostly p), 37% on O2 (mostly p) and 5% on Al4 (mostly p), and 1% on the half of the atoms that is furthest from the defect.", "bonds_and_near_distances_that_change_most_Å_from_+5_to_+4": ["O2–Br1 1.714 → 2.123", "Al4–Br1 2.971 → 2.670", "Al3–Br1 3.078 → 2.890", "Al2–Br1 3.066 → 2.899", "Al5–O2 1.930 → 1.791", "Al1–Br1 2.648 → 2.781"], "columns": "atom | place at x = 0, in Å from the defect's middle | move to x = 1, in Å | moments at x = 0 and 1, in μB | Bader charges likewise", "nearest_atoms": ["Al1 | -0.13 -0.24 -2.83 | 0.00 0.01 0.05 | 0.00 0.00 | 2.58 2.58", "Al2 | -0.14 -0.23 2.88 | -0.01 0.01 -0.04 | 0.00 0.00 | 2.58 2.58", "Br1 | -0.04 -0.10 -0.18 | 0.21 0.17 0.16 | 0.00 0.27 | 1.25 0.51", "O1 | 0.59 -1.64 0.13 | 0.14 0.06 -0.08 | 0.00 0.01 | -1.14 -1.17", "O2 | -1.73 -0.21 0.10 | -0.20 -0.05 -0.10 | 0.00 0.53 | -1.16 -1.18", "O3 | -1.06 -1.65 2.25 | 0.00 0.00 -0.01 | 0.00 0.00 | -1.71 -1.72", "O4 | 1.54 -0.32 2.23 | 0.02 -0.02 0.04 | 0.00 0.00 | -1.72 -1.71", "O5 | -0.90 1.30 2.24 | -0.02 0.02 0.03 | 0.00 0.00 | -1.72 -1.72", "O6 | -0.90 -1.74 -2.16 | 0.01 0.00 0.00 | 0.00 0.00 | -1.71 -1.72", "O7 | -1.05 1.19 -2.16 | -0.02 0.00 -0.03 | 0.00 0.00 | -1.70 -1.72", "O8 | 1.59 -0.13 -2.17 | 0.02 -0.02 -0.06 | 0.00 0.01 | -1.69 -1.72", "O9 | 0.68 -1.51 -4.16 | 0.01 -0.02 -0.02 | 0.00 0.00 | -1.73 -1.73", "O10 | -1.64 -0.29 -4.17 | -0.01 -0.01 -0.01 | 0.00 0.00 | -1.73 -1.73", "O11 | 0.57 1.11 -4.17 | -0.01 0.01 -0.02 | 0.00 0.00 | -1.73 -1.73", "Al3 | -0.24 2.72 1.05 | -0.01 0.00 0.01 | 0.00 0.00 | 2.57 2.57", "Al4 | 2.52 1.18 -0.95 | -0.09 -0.05 0.01 | 0.00 0.04 | 2.57 2.56", "Al5 | -2.60 1.22 -0.87 | 0.02 -0.04 0.02 | 0.00 0.01 | 2.59 2.59"]}, "curves_in_HSE06": {"columns": "x | Q in u½Å | the cell's energy in eV above its own minimum, of Br_O(+5) | of Br_O(+4). Brackets mark a point that the curve leaves out, as one charge's electrons are changing their state there or before it, and a dash one that wasn't obtained.", "points": ["-0.83 | -2.68 | 2.618 | –", "-0.63 | -2.04 | 1.423 | –", "-0.43 | -1.40 | 0.626 | (3.606)", "-0.24 | -0.79 | 0.183 | 2.695", "0.00 | 0.00 | 0.000 | 1.820", "0.25 | 0.81 | 0.158 | 1.011", "0.50 | 1.62 | 0.563 | 0.427", "0.75 | 2.44 | 1.125 | 0.101", "1.00 | 3.25 | 1.766 | 0.000", "1.29 | 4.19 | 2.531 | 0.122", "1.65 | 5.36 | (3.446) | 0.579", "2.03 | 6.59 | (4.422) | 1.389", "2.43 | 7.88 | – | 2.598"]}, "host_crystal": {"primitive_cell_Å": ["-4.7596 0.0000 0.0000", "2.3798 -4.1219 0.0000", "-2.3798 1.3740 4.3321"], "supercell_matrix": [[-2, -3, -1], [0, 2, -1], [3, 0, -1]], "nearest_image_Å": 12.7, "means_over_directions_in_r²SCAN": {"optical_permittivity": 3.1, "static_permittivity": 10.1, "mean_longitudinal_optical_phonon_meV": 108}, "masses_of_one_band_and_valley_in_HSE06": {"electron": {"density_of_states": 0.38, "harmonic_mean": 0.38}, "hole": {"density_of_states": 2.1, "harmonic_mean": 0.9}}}, "notes_on_the_results": {"notes_with_values_in_HSE06_unless_they_name_another_method": ["In Br_O(+5), Br has left its site.", "In Br_O(+4), Br has left its site.", "Br_O(+4) is never the lowest charge (a negative U), by at least 0.27 eV: +5 and +1 are equal at 0.93 eV from the valence band's edge.", "In HSE06, DD-r²SCAN, HISS and r²SCAN the charge correction of Br_O(+5) is large or fits poorly, so the level is less sure.", "In HSE06, DD-r²SCAN, HISS and r²SCAN the charge correction of Br_O(+4) is large or fits poorly, so the level is less sure."]}, "run_times": ["HSE06 relaxation and search for lower electronic states in our DFT code, 3 runs (190 atoms): 16 to 20 s each on one H200.", "HSE06 in our DFT code: both charges' relaxations, the points of both curves, and the searches for lower electronic states (190 atoms): 136 s on one H200.", "HSE06 relaxation of the perfect supercell, and band edges in the primitive cell, in our DFT code (190 atoms): 22 s on one H200.", "HSE06 electron–phonon couplings with the band edges in our DFT code (190 atoms): 95 s on one H200.", "DD-r²SCAN in our DFT code: both charges' relaxations, the points of both curves, and the searches for lower electronic states (190 atoms): 241 s on one H200.", "DD-r²SCAN relaxation of the perfect supercell, and band edges in the primitive cell, in our DFT code (190 atoms): 14 s on one H200.", "HISS in our DFT code: both charges' relaxations, the points of both curves, and the searches for lower electronic states (190 atoms): 226 s on one H200.", "HISS relaxation of the perfect supercell, and band edges in the primitive cell, in our DFT code (190 atoms): 28 s on one H200.", "r²SCAN in our DFT code: both charges' relaxations, the points of both curves, and the searches for lower electronic states (190 atoms): 575 s on 32 vCPUs (AMD EPYC).", "r²SCAN relaxation of the perfect supercell, and band edges in the primitive cell, in our DFT code (190 atoms): 12 s on 32 vCPUs (AMD EPYC)."]}